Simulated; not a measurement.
{"formula": "HfZr", "space_group": "C2/m", "property": "orbital make-up of the electronic states", "method": {"name": "r²SCAN, with Löwdin's projections of the states", "program": "our DFT code", "known_error": "In our tests on 61 crystals, our DFT code and VASP agreed within 0.05 eV on a centre and 1 point on a share nine times in ten, but another choice of orbitals often changes a share by 10 to 60% of itself, and typically moves a centre by 0.1 eV, or by 0.3 for an early metal's d and 0.7 for a metal's p."}, "notes": ["Our DFT code projects the states on free atoms' orbitals, made orthogonal by Löwdin's method, and our own script averages over energy, so counts and shares are approximate.", "A shell's centre is the mean energy of the middle 80% of its filled states, over all its element's atoms, and its marks are the means around their 10% and 90% points. Its count includes its share of the bonds, so a formally empty shell has one too.", "Energies are from the Fermi level, and states are counted down to −17 eV. A shell may have gaps between its marks, so its centre is a mean and needn't be a level. Weight in a distant band can pull a mark far out, and the centre too.", "Densities of states are of both spins, and are converged to about 5%, except beside narrow peaks and in dips. Those at the Fermi level are averaged over about 0.1 eV, so beside a steep edge they take in its tail.", "The rest of the states lies in shells that aren't named, such as most elements' outer s, or in no orbital, as between the atoms. Most metals' empty p shells aren't projected on, so their neighbours' counts and shares take in part of that weight.", "These states are calculated without spin–orbit coupling, which would split Hf 5d."], "structure": {"cell": {"a": 11.612, "b": 3.22, "c": 5.588, "beta": 118.6}, "sites": [["Hf", "4i", 0.1262, 0, 0.4611], ["Zr", "4i", 0.3764, 0, 0.0436]], "relaxed_in": "r²SCAN", "starting_structure": "a calculated one from the Alexandria database"}, "values": {"filled_shells": {"Hf 5d": {"electrons_per_atom": 3.0, "centre_eV": -1.67, "lower_mark_eV": -3.1, "upper_mark_eV": -0.5}, "Zr 4d": {"electrons_per_atom": 3.1, "centre_eV": -1.66, "lower_mark_eV": -3.2, "upper_mark_eV": -0.5}}, "states_at_the_fermi_level_per_eV_per_atom": 0.7, "mean_states_per_eV_per_atom_in_ranges_from_the_fermi_level": {"−1.5 to 0 eV": 1.08, "−0.3 to 0 eV": 0.63, "0 to 0.3 eV": 1.08, "0 to 1.5 eV": 1.5}, "shares_at_the_fermi_level_percent": {"Zr 4d": 45, "Hf 5d": 43, "the rest": 12}, "states_at_the_fermi_level_per_eV_per_atom_of_its_element": {"Hf 5d": 0.6, "Zr 4d": 0.63}}, "ground_state": {"method": "r²SCAN", "program": "our DFT code", "energy_above_hull_meV_per_atom": 35, "magnetic_order": "none"}, "notes_on_the_results": {"notes": ["Within 1.5 eV of the Fermi level the density of states, per eV and atom and averaged over about 0.1 eV, is highest (1.69) at +0.40 eV. Within 1.5 eV of the Fermi level it is lowest (0.54) at −0.40 eV."]}, "run_times": {"this_property": ["Our DFT code, r²SCAN single point with density of states (4 atoms, 1,008 k-points, 6,174-point k-mesh for the density of states): 26 s on 16 vCPUs (AMD EPYC)."]}}